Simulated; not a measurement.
{"formula": "Ba2RhAg", "space_group": "R3m", "property": "relaxed structure and formation energy", "method": {"name": "r²SCAN+rVV10", "program": "dft", "known_error": "On layered crystals in our tests, it missed measured formation enthalpies by 0.08 eV per atom and volumes by 1.9% on average. Its competing phases and elements may have used any of our builds. Put on one zero, their energies agreed within 0.13 meV per atom in nine of ten, but about one magnetic run in fifty ended in another state."}, "notes": ["A learned potential took the relaxation's first steps, and DFT finished it. No distortion of lower symmetry was looked for, except any that an order of spins or orbitals brings, so the crystal may be unstable against one.", "The hull is built from a list of measured and predicted phases of these elements, in the same method. Most of those were relaxed by a learned potential and then loosely by DFT, which in a few left the potential's cell as it was.", "In our tests the cohesive energies of 22 transition metals missed by 0.4 eV per atom on average, and a compound carries its elements' errors in proportion.", "The states at the Fermi level are averaged over about 0.1 eV.", "A label such as Ba1 counts that element's sites, in the structure's order.", "The formation energy is relative to bcc Ba, fcc Rh and fcc Ag."], "structure": {"cell": {"a": 4.605, "c": 24.864}, "sites": [["Ba", "3a", 0, 0, 0], ["Ba", "3a", 0, 0, 0.1619], ["Rh", "3a", 0, 0, 0.414], ["Ag", "3a", 0, 0, 0.7477]], "relaxed_in": "r²SCAN+rVV10", "before_relaxation": {"source": "a calculated one from the Alexandria database", "space_group": "R3m", "cell": {"a": 4.696, "c": 24.636}, "sites": [["Ba", "3a", 0, 0, 0], ["Ba", "3a", 0, 0, 0.1634], ["Rh", "3a", 0, 0, 0.4149], ["Ag", "3a", 0, 0, 0.7485]]}}, "values": {"formation_energy_eV_per_atom": -0.153, "energy_above_hull_meV_per_atom": 66, "cohesive_energy_eV_per_atom": 3.51, "band_gap_eV": 0.0, "states_at_fermi_level_per_eV_per_atom": 0.27, "unenhanced_sommerfeld_coefficient_mJ_per_K2_per_mol_of_atoms": 0.64, "density_g_per_cm3": 5.3, "volume_Å3_per_atom": 38.05, "magnetic_order": "none", "dimensions_of_bonding": 2, "is_polar": true, "nearest_neighbours_Å": {"Rh–Ag": 2.66, "Ba–Ag": 3.33, "Ba–Rh": 3.33}, "neighbours": {"Ba1": "3 Rh at 3.33 Å and 3 Ag at 3.34 Å", "Ba2": "3 Ag at 3.33 Å and 3 Rh at 3.34 Å", "Rh": "3 Ag at 2.66 Å and 6 Ba (3 at 3.33 and 3 at 3.34 Å)", "Ag": "3 Rh at 2.66 Å and 6 Ba (3 at 3.33 and 3 at 3.34 Å)"}, "lowest_mixture_of_other_formulas": [{"formula": "Ba5Rh2Ag", "space_group": "I4/mcm", "share_of_atoms": 0.526, "formation_energy_eV_per_atom": -0.21, "structure_is_from": "Alexandria"}, {"formula": "BaAg2", "space_group": "Imma", "share_of_atoms": 0.276, "formation_energy_eV_per_atom": -0.259, "structure_is_from": "the Materials Project"}, {"formula": "Ba2Rh3", "space_group": "Cmce", "share_of_atoms": 0.197, "formation_energy_eV_per_atom": -0.186, "structure_is_from": "OQMD"}], "energy_above_that_mixture_meV_per_atom": 66}, "notes_on_the_results": {"notes": ["The strongest bonds, judged by their lengths, form layers, and the shortest contact between those is Ba–Ba at 5.02 Å.", "Another structure of this formula, one built by analogy with a form of Mg₂RhAg, in space group Fm-3m, lies 36 meV per atom above the crystal.", "No lower state came from starting with parallel or opposed spins.", "It has no gap, as the valence and conduction bands overlap, by at least 0.38 eV."]}, "run_times": {"relaxation_and_ground_state": ["The learned potential PET-MAD, first guess at the structure, which DFT may not use (4 atoms): 13 s on 4 vCPUs (AMD EPYC).", "r²SCAN+rVV10 single point, 6 runs: from 11 s (4 atoms, 256 k-points, light settings) to 32 s (8 atoms, 128 k-points, spin-polarised, light settings) on 4 vCPUs (Intel Xeon), summing to 2.3 min.", "r²SCAN+rVV10 single point, 2 runs (8 atoms, 128 k-points, spin-polarised, light settings): 9 to 21 s each on 16 vCPUs.", "r²SCAN+rVV10 relaxation (4 atoms, 256 k-points, 6 steps): 35 s on 4 vCPUs (Intel Xeon).", "r²SCAN+rVV10 relaxation (4 atoms, 1,728 k-points, 3 steps): 12 s on 16 vCPUs (AMD EPYC).", "r²SCAN+rVV10 single point with band energies, 3 runs (4 atoms, 338 k-points): from 18 s (bands at 15 k-points) to 44 s (bands at 154 k-points) on 4 vCPUs (Intel Xeon), summing to 81 s.", "r²SCAN+rVV10 single point with band energies (4 atoms, 338 k-points, bands at 524 k-points): 30 s on 16 vCPUs (Intel Xeon).", "Together these used 37 vCPU-minutes."]}}